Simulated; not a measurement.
{"formula": "MnPd3Au", "space_group": "C2/c", "property": "Mössbauer parameters", "of": {"nucleus": "197Au"}, "method": {"name": "r²SCAN", "program": "dft", "known_error": "Those of linear gold(I) were 11 to 38% too small, and those of square-planar gold(III) up to 1.9 mm/s off, most of all where the measured one is near zero. These runs use the DFT code's usual PAW data, as the ground state did."}, "notes": ["The hyperfine field rests on the calculated magnetic order, leaves out its orbital and dipolar parts, which can be as large, and isn't given as a value. It has hardly been tested at this nucleus, and may be several times off.", "Spin–orbit coupling is left out, which can move the gradients at and beside Au. In our tests it moved some heavy elements' by next to nothing, and Bi's in Bi₂Se₃ by over half.", "The gradients are those of the magnetic state, whose order, uneven filling of the orbitals or slight distortion can give a site a gradient or an asymmetry that the structure's symmetry forbids.", "A range runs over a site's atoms, which the magnetic state makes differ.", "The remaining notes are on the crystal's structure and ground state.", "r²SCAN can give a metal moments that are too large, or that the real one lacks, and can choose the wrong order."], "caution": "The crystal's structure or ground state is in some doubt; see the notes after the results.", "structure": {"cell": {"a": 4.799, "b": 14.073, "c": 4.798, "beta": 107.78}, "sites": [["Mn", "4e", 0, 0.1474, 0.25], ["Pd", "4e", 0, 0.5506, 0.25], ["Pd", "4e", 0, 0.7491, 0.25], ["Pd", "4e", 0, 0.9487, 0.25], ["Au", "4e", 0, 0.35, 0.25]], "relaxed_in": "r²SCAN", "starting_structure": "a calculated one from the Alexandria database"}, "values": {"sites": {"Au": {"isomer_shift_mm_per_s": null, "quadrupole_splitting_mm_per_s": -0.84, "Vzz_1e21_V_per_m2": -7.68, "asymmetry": {"from": 0.41, "to": 0.44}, "contact_hyperfine_field_T": null}}}, "ground_state": {"method": "r²SCAN", "program": "dft", "energy_above_hull_meV_per_atom": 12, "magnetic_order": "antiferromagnetic"}, "notes_on_the_results": {"notes": ["The parameters are for atoms at rest. Velocities are for the γ ray of 77.3 keV. The splitting has the sign of eQVzz, for the ground level's tabulated quadrupole moment Q of +547 mb (Stone, IAEA, INDC(NDS)-0833, 2021).", "At Au the isomer shift comes out as +2.04 mm/s.", "At Au the calculation gives a contact hyperfine field of size 27.2 to 28.2 T.", "By Löwdin's projections in the DFT code, Au's d orbitals hold 9.71 electrons, and dxy + dx²−y² − (dxz + dyz)/2 − dz² is −0.01, with z along the axis of Vzz. These counts move charge from anions to cations, so they compare only between sites with like neighbours, and to about 0.03 electron. A positive imbalance makes Vzz more positive, but uneven p orbitals, which aren't counted, often outweigh it.", "The isomer shift is against a source in Pt, from the density at the nucleus by a straight line that is fitted to the measured shifts of 12 sites. It misses those by nearly a fifth of their range, so the shift isn't given as a value.", "The remaining notes are on the crystal's structure and ground state.", "A non-collinear magnetic order, of which none was calculated, is likely to be lower."]}, "run_times": {"this_property": ["r²SCAN single point with electric field gradients (40 atoms, 168 k-points, spin-polarised): 12 min on 60 vCPUs (Intel Xeon).", "r²SCAN single point with electric field gradients on a coarser k-mesh as a check (40 atoms, 96 k-points, spin-polarised): 9.5 min on 16 vCPUs (Intel Xeon).", "r²SCAN single point (40 atoms, 192 k-points, spin-polarised): 7.0 min on 32 vCPUs (AMD EPYC).", "Together these used 19 vCPU-hours."]}}